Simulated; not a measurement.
{"formula": "Fe2NiIr", "space_group": "I4/mmm", "property": "Mössbauer parameters", "of": {"nucleus": "193Ir"}, "method": {"name": "r²SCAN", "program": "dft", "known_error": "These runs use the DFT code's usual PAW data, as the ground state did."}, "notes": ["The hyperfine field rests on the calculated magnetic order, leaves out its orbital and dipolar parts, which can be as large, and isn't given as a value. It has hardly been tested at this nucleus, and may be several times off.", "Spin–orbit coupling is left out, which can move the gradients at and beside Ir. In our tests it moved some heavy elements' by next to nothing, and Bi's in Bi₂Se₃ by over half.", "The gradients are those of the magnetic state, whose order, uneven filling of the orbitals or slight distortion can give a site a gradient or an asymmetry that the structure's symmetry forbids.", "The remaining notes are on the crystal's structure and ground state.", "r²SCAN puts the magnetic metals Cr, Fe and Co too low in energy beside many of their compounds, so one that has been made can seem unstable, most of all where that element is among its competing phases.", "r²SCAN can give a metal moments that are too large, or that the real one lacks, and can choose the wrong order."], "caution": "The crystal's structure or ground state is in some doubt; see the notes after the results.", "values": {"sites": {"Ir": {"isomer_shift_mm_per_s": 1.05, "quadrupole_splitting_mm_per_s": -0.09, "Vzz_1e21_V_per_m2": -0.57, "asymmetry": 0, "Vzz_axis": "along c", "contact_hyperfine_field_T": null}}}, "structure": {"cell": {"a": 3.77, "c": 6.936}, "sites": [["Fe", "4d", 0, 0.5, 0.25], ["Ni", "2a", 0, 0, 0], ["Ir", "2b", 0, 0, 0.5]], "relaxed_in": "r²SCAN", "starting_structure": "a calculated one from the Alexandria database"}, "ground_state": {"method": "r²SCAN", "program": "dft", "energy_above_hull_meV_per_atom": 57, "magnetic_order": "antiferromagnetic"}, "notes_on_the_results": {"notes": ["The parameters are for atoms at rest. Velocities are for the γ ray of 73 keV. The splitting has the sign of eQVzz, for the ground level's tabulated quadrupole moment Q of +751 mb (Stone, IAEA, INDC(NDS)-0833, 2021).", "At Ir the calculation gives a contact hyperfine field of zero.", "By Löwdin's projections in the DFT code, Ir's d orbitals hold 8.15 electrons, and dxy + dx²−y² − (dxz + dyz)/2 − dz² is 0.00, with z along the axis of Vzz. These counts move charge from anions to cations, so they compare only between sites with like neighbours, and to about 0.03 electron. A positive imbalance makes Vzz more positive, but uneven p orbitals, which aren't counted, often outweigh it.", "The isomer shift is against Ir metal, from the density at the nucleus by a straight line that is fitted to the measured shifts of 7 sites. So few sites make the known error itself unsure, and five of them are complex ions, which we calculated in salts of our own choice.", "The remaining notes are on the crystal's structure and ground state.", "Against the structure on which the magnetic orders were first compared, the lowest one's relaxation strains the crystal by up to 2.6%."]}, "run_times": {"this_property": ["r²SCAN single point with electric field gradients (4 atoms, 21,296 k-points, spin-polarised): 69 s on 16 vCPUs (Intel Xeon).", "r²SCAN single point with electric field gradients on a coarser k-mesh as a check (4 atoms, 8,192 k-points, spin-polarised): 5.5 min on 4 vCPUs (Intel Xeon).", "r²SCAN single point (4 atoms, 4,608 k-points, spin-polarised): 2.6 min on 4 vCPUs (Intel Xeon).", "Together these used 51 vCPU-minutes."]}}